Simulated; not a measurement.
{"formula": "Sr2C3", "space_group": "Fdd2", "property": "refractive index and optical absorption", "method": {"name": "r²SCAN by independent particles, moved to HSE06's gap, without excitons, local fields, phonons or spin–orbit coupling", "program": "dft", "known_error": "In our tests on 54 crystals with direct gaps over 1.2 eV, it missed the refractive index measured below the gap by 3% on average, while Abbe numbers were about a quarter too high, and absorption near the edge was often only half the measured."}, "notes": ["Local fields, which are strong in a molecule or a molecular ion, would lower the index most along its bonds, and can halve the birefringence.", "The onsets share the error of HSE06's gap. In our tests on 150 semiconductors to which it gave 1 to 4 eV, HSE06 missed the measured gap by 0.3 eV on average, and was up to about 1 eV too narrow in ionic ones.", "Coordinates of k are in the reciprocal axes of the conventional cell.", "The remaining notes are on the crystal's structure and ground state.", "The gap in r²SCAN is typically 20 to 30% too narrow, by our tests."], "values": {"refractive_index_at_long_wavelengths": 2.52, "electronic_permittivity": 6.34, "refractive_index_at_589_nm": 3.04, "refractive_index_at_589_nm_by_polarisation": {"along a": 3.52, "along b": 3.07, "along c": 2.41}, "birefringence_at_long_wavelengths": 0.636, "birefringence_at_589_nm": 1.114, "abbe_number": null, "onset_of_direct_absorption_at_1_per_μm_eV": 2.26, "onset_above_band_gap_eV": 0.56, "onset_of_direct_absorption_at_10_per_μm_eV": 2.46, "direct_absorption_at_589_nm_per_μm": 0, "efficiency_of_an_ideal_solar_cell_0.5_μm_thick_by_direct_absorption_percent": 12.1}, "structure": {"cell": {"a": 10.447, "b": 17.592, "c": 4.109}, "sites": [["Sr", "16b", 0.1092, 0.1886, 0], ["C", "8a", 0, 0, 0.2448], ["C", "16b", 0.1037, 0.0438, 0.2431]], "relaxed_in": "r²SCAN", "starting_structure": "a guess, made by putting other elements into another crystal's structure, and relaxing or resizing it with learned potentials"}, "ground_state": {"method": "r²SCAN", "program": "dft", "energy_above_hull_meV_per_atom": 22, "magnetic_order": "none"}, "notes_on_the_results": {"notes": ["Every transition is moved up by 0.42 eV, which makes the least direct gap 2.26 eV, as in HSE06. The band gap in HSE06 is 1.71 eV, and without phonons nothing is absorbed between the two.", "The transition across r²SCAN's least direct gap, at the zone-boundary point k = (0.5, 0.5, 0.5), is weak: its Kane energy 2|p|²/m is 0.21 eV, as a mean over polarisations (0.06 along a, 0.55 along b and 0.00 along c). The first transition at that point whose mean Kane energy is 1 eV or more lies 0.22 eV higher.", "Some polarisation reaches 1 per μm at 2.26 eV, and at 2.48 eV all of them do, a spread of 0.22 eV. By axis, it is first reached at 2.32 eV along a, 2.26 eV along b and 2.48 eV along c.", "Up to 9 eV, the mean ε₂, smoothed, has peaks of 8.9 at 3.1 eV and 3.7 at 7.9 eV.", "The mean index rises by 0.6882 from 656 to 486 nm, for an Abbe number of 3.0, which doesn't count, since the crystal absorbs at or near those wavelengths.", "Sunlight (AM1.5G) offers 22.3 mA/cm² above the band gap of 1.71 eV, of which a film 500 nm thick on a mirror, with no reflection at its front, absorbs 9.5 by direct transitions. With only the radiative loss of a perfect absorber with that gap, a film's efficiency would be 12.1%. With so indirect a gap a real film also absorbs with a phonon's help, as silicon does, and could be far more efficient.", "The remaining notes are on the crystal's structure and ground state.", "The crystal lies 22 meV per atom above another structure of this formula, one from our own calculations in space group C2/m."]}, "run_times": {"this_property": ["HSE06 single point with band energies (10 atoms, 120 k-points, bands at 3 k-points): 33 s on 16 vCPUs (AMD EPYC).", "r²SCAN single point with independent-particle optics, 2 runs (10 atoms, 80 k-points): 14 s (1 k-point for the optics, 37 empty bands) and 2.5 min (58 empty bands) on 4 vCPUs (AMD EPYC).", "Together these used 20 vCPU-minutes."]}}